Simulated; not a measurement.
{"formula": "Zn3BeO4", "space_group": "Pmn2_1", "property": "lattice thermal conductivity", "of": {"temperature_K": 600}, "method": {"name": "the phonons' Boltzmann equation with three-phonon, four-phonon and isotope scattering, and wave-like tunnelling between branches, on forces from r²SCAN", "program": "The DFT code, phono3py 4.13 and FourPhonon 1.3, with our own scripts for the force constants", "known_error": "In our test of r²SCAN near 300 K on 44 crystals that are bonded in three dimensions, it lay typically 13% above single crystals' measured values and 50% above polycrystals', and one in ten was off by a factor of 2."}, "notes": ["Zn and Be are ordered here on sites with like surroundings, over which a real sample may mix them at random. The conductivity is the ordered model's. Scattering by disorder is left out, so the disordered alloy's may be several times lower, above all where it mixes unlike masses.", "The conductivity is a mean over directions, for the perfect lattice as it is at 0 K, whether or not that survives to this temperature.", "The force constants were fitted to the forces in 86 randomly displaced supercells, with Born charges found by perturbation theory with r²SCAN.", "The strongest bonds set the cubic forces' share, which says little of a loosely held atom.", "The carriers' medians are weighted by the heat that each mode carries, and that of the free path needn't be the product of the other two. These medians follow whichever modes still carry the heat, so more scattering can raise them.", "Branches are counted from the lowest at each wavevector.", "The phonons' mesh has 441 wavevectors, and a listed mode's share of the heat is that of all its equivalent wavevectors together. The modes nearest Γ also stand for the longer waves that the mesh misses, so their shares, and those of the lowest frequencies, depend on the mesh.", "Tunnelling between branches is in the conductivity, and is left out of the shares of the heat and of the medians.", "The grains' walls are taken to scatter every phonon. The values by axis within one grain have the bulk crystal's tunnelling.", "An element's sites are numbered in the order in which the structure lists them.", "Wavevectors q are in the reciprocal axes of the conventional cell.", "The remaining notes are on the crystal's structure and ground state.", "The gap of an oxide of Zn, Cd, In or tetravalent Sn in r²SCAN is often half the real one."], "caution": "The crystal's structure or ground state is in some doubt; see the notes after the results.", "structure": {"cell": {"a": 6.163, "b": 5.35, "c": 5.011}, "sites": [["Zn", "2a", 0, 0.1536, 0], ["Zn", "4b", 0.2476, 0.3283, 0.4979], ["Be", "2a", 0, 0.8273, 0.4966], ["O", "2a", 0, 0.1199, 0.6066], ["O", "2a", 0, 0.8229, 0.1689], ["O", "4b", 0.2231, 0.6817, 0.6047]], "relaxed_in": "r²SCAN", "starting_structure": "a calculated one from the Alexandria database"}, "values": {"conductivity_W_per_m_K": 8.1, "conductivity_by_axis_W_per_m_K": {"a": 7.9, "b": 7.3, "c": 9.2}, "isotopically_pure_conductivity_W_per_m_K": 8.3, "conductivity_in_100_nm_grains_W_per_m_K": 5.2, "conductivity_by_axis_within_one_100_nm_grain_W_per_m_K": {"a": 5.0, "b": 4.5, "c": 5.9}, "frequency_below_which_heat_is_carried_in_100_nm_grains_cm-1": {"50%": 84, "90%": 170}, "percent_of_heat_by_the_lowest_three_branches_in_100_nm_grains": 64, "lattice_thermal_diffusivity_mm2_per_s": 2.2, "isochoric_heat_capacity_MJ_per_m3_K": 3.67, "heat_carriers": {"median_free_path_nm": 49, "median_speed_km_per_s": 3.1, "median_lifetime_ps": 14, "percent_of_heat_capacity_that_carries_half_the_heat": 0.46}, "frequency_below_which_heat_is_carried_cm-1": {"50%": 69, "90%": 148}, "percent_of_heat_by_frequency_cm-1": {"0 to 40": 21, "40 to 60": 24, "60 to 80": 20, "80 to 100": 11, "100 to 120": 7, "120 to 140": 5, "140 to 160": 5, "160 to 180": 2, "180 to 200": 1, "over 200": 4}, "percent_of_heat_by_branch": {"1": 26, "2": 27, "3": 24, "4": 3, "5": 3, "6": 2, "7 to 48": 17}, "modes_that_carry_the_most_heat": [{"branch": 3, "at": "q = (1/7, 0, 1/9)", "equivalent_wavevectors": 4, "frequency_cm-1": 70, "speed_km_per_s": 6.3, "lifetime_ps": 20, "percent_of_heat": 3.4}, {"branch": 3, "at": "q = (1/7, 0, 0)", "equivalent_wavevectors": 2, "frequency_cm-1": 51, "speed_km_per_s": 6.4, "lifetime_ps": 33, "percent_of_heat": 3.4}, {"branch": 3, "at": "q = (0, 1/7, 1/9)", "equivalent_wavevectors": 4, "frequency_cm-1": 75, "speed_km_per_s": 6.3, "lifetime_ps": 16, "percent_of_heat": 3.1}, {"branch": 3, "at": "q = (0, 1/7, 0)", "equivalent_wavevectors": 2, "frequency_cm-1": 60, "speed_km_per_s": 6.5, "lifetime_ps": 23, "percent_of_heat": 3.0}, {"branch": 3, "at": "q = (1/7, 1/7, 1/9)", "equivalent_wavevectors": 8, "frequency_cm-1": 90, "speed_km_per_s": 5.7, "lifetime_ps": 10, "percent_of_heat": 2.8}, {"branch": 3, "at": "q = (0, 0, 1/9)", "equivalent_wavevectors": 2, "frequency_cm-1": 55, "speed_km_per_s": 7.3, "lifetime_ps": 22, "percent_of_heat": 2.8}, {"branch": 3, "at": "q = (1/7, 1/7, 0)", "equivalent_wavevectors": 4, "frequency_cm-1": 76, "speed_km_per_s": 5.9, "lifetime_ps": 14, "percent_of_heat": 2.5}, {"branch": 2, "at": "q = (1/7, 0, 0)", "equivalent_wavevectors": 2, "frequency_cm-1": 26, "speed_km_per_s": 3.3, "lifetime_ps": 84, "percent_of_heat": 2.4}], "heat_capacity_weighted_anharmonic_linewidth_percent_of_frequency": 2.3, "cubic_forces_at_classical_thermal_displacements_percent_of_harmonic": 27, "four_phonon_percent_of_heat_carrying_phonons_scattering": 12, "tunnelling_percent_of_conductivity": 6}, "ground_state": {"method": "r²SCAN", "program": "dft", "energy_above_hull_meV_per_atom": 23, "magnetic_order": "none"}, "notes_on_the_results": {"notes": ["The conductivity would be 14% higher without four-phonon scattering, and unchanged in the relaxation-time approximation.", "Our own correction for the longest sound waves, which phono3py's mesh samples poorly, gives 16% of the conductivity.", "Tunnelling isn't calculated again for the mean values without four-phonon scattering, with one isotope of each element and in grains, but is held at 0.45 W/(m K).", "By the fitted force constants, the lowest optical mode at Γ is 98 cm⁻¹, moving the atoms mostly along a, with 87% of its kinetic energy on Zn (87% on Zn2) and 13% on O; and the lowest mode of the waves that double the cell, at q = (0, 1/2, 0), is 70 cm⁻¹, moving the atoms mostly along a, with 78% of its kinetic energy on Zn (52% on Zn2 and 26% on Zn1) and 19% on O.", "A separate calculation of its harmonic spectrum, by frozen waves, found no imaginary mode at its own wavevectors.", "The remaining notes are on the crystal's structure and ground state.", "Learned potentials relaxed some other structures of this formula and put them higher, and DFT didn't calculate them, so one may still be lower."]}, "run_times": {"this_property": ["Drawing of randomly displaced supercells: 2 s on 4 vCPUs (AMD EPYC).", "r²SCAN single point, 56 runs: from 7 s (64 atoms, 2×2×2 k-mesh) to 21 s (80 atoms, 12 k-points) on 16 vCPUs, summing to 11 min.", "r²SCAN single point, 34 runs: from 12 s (64 atoms, 4 k-points) to 23 s (64 atoms, 6 k-points) on 4 vCPUs (AMD EPYC), summing to 10 min.", "r²SCAN DFPT permittivity and Born charges with their ground state (16 atoms, 96 k-points, further k-points of its own for the field's response): 24 s on 16 vCPUs (AMD EPYC).", "phono3py and FourPhonon, phonon Boltzmann transport with three-phonon scattering and randomly sampled four-phonon processes, after a fit of force constants to given forces (16 atoms, 441 three-phonon q-points): 5.1 min on 16 vCPUs (Intel Xeon).", "Together these used 5.1 vCPU-hours."]}}